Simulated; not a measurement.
{"formula": "CsBeCrSe3", "space_group": "Cmcm", "property": "Bader charges", "method": {"name": "r²SCAN+rVV10, with Bader's analysis of the density", "program": "our DFT code", "known_error": "In our tests on over 100 crystals, our DFT code's and VASP's mean charges of an element differed by 0.01 e in the median, and by about 0.3 e at most, in perchlorates, where our DFT code's match a calculation with all the electrons."}, "notes": ["Sites are numbered by element in the order of the structure's list, and are given only where an element's atoms differ by 0.05 e or more.", "A Bader charge is not an oxidation state: in a salt it's usually smaller, and in an alloy it also counts how the atoms share the space.", "Our own script averages the atoms' charges, and gives any maximum of the density on a bond between two like atoms of a non-metal or metalloid to those atoms.", "The remaining notes are on the crystal's structure and ground state.", "Without a U, the gap in r²SCAN+rVV10 of a compound with moments on an open d shell can be several times too narrow.", "r²SCAN+rVV10 can choose the wrong magnetic order, or give one to a crystal that really has none."], "values": {"mean_charges_e": {"Cs": 0.8, "Be": 1.63, "Cr": 1.29, "Se": -1.24}, "charges_of_unlike_sites_e": {"Se1": -1.31, "Se2": -1.21}, "mean_basin_volumes_Å3": {"Cs": 35.3, "Be": 2.3, "Cr": 10.8, "Se": 32.6}}, "structure": {"cell": {"a": 3.757, "b": 15.751, "c": 9.883}, "sites": [["Cs", "4c", 0, 0.2575, 0.25], ["Be", "4c", 0, 0.5347, 0.25], ["Cr", "4a", 0, 0, 0], ["Se", "4c", 0, 0.9501, 0.25], ["Se", "8f", 0, 0.3952, 0.5561]], "relaxed_in": "r²SCAN+rVV10", "starting_structure": "a calculated one from the Open Quantum Materials Database"}, "ground_state": {"method": "r²SCAN+rVV10", "program": "our DFT code", "energy_above_hull_meV_per_atom": 0, "magnetic_order": "antiferromagnetic"}, "run_times": {"this_property": ["Our DFT code, r²SCAN+rVV10 single point with Bader charges (12 atoms, 144 k-points, spin-polarised): 44 s on 16 vCPUs (Intel Xeon)."]}}